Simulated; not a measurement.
{"title": "H₂O(g) → OH* + H*, at two bonded surface atoms (bare Ga and bare As) on GaAs(111)A-2×2", "sort": "dissociative adsorption", "process": "epitaxy on GaAs from the vapour, or its doping, pretreatment or contamination", "equation": "H₂O(g) → OH* + H*", "surface": "GaAs(111)A-2×2: one Ga vacancy in each 2×2 unit. It is clean. The site is two bonded surface atoms (Ga and As), which are bare. In the equation, * marks a group on the surface.", "molecules": ["water"], "series": [{"series": "dissociative adsorption, as the face changes (reaction: H₂O(g) → OH* + H*; crystal: GaAs; cover of the other sites: none)", "what_changes": "the face", "here": "(111)A-2×2, at two bonded surface atoms (bare Ga and bare As)"}, {"series": "dissociative adsorption, as the reaction changes (crystal: GaAs; face: (111)A-2×2; cover of the other sites: none; at two bonded surface atoms (bare Ga and bare As))", "what_changes": "the reaction", "here": "H₂O(g) → OH* + H*"}, {"series": "dissociative adsorption, as the crystal changes (reaction: H₂O(g) → OH* + H*; face: (111)A-2×2; cover of the other sites: none; site: two bonded surface atoms)", "what_changes": "the crystal", "here": "GaAs, at two bonded surface atoms (bare Ga and bare As)"}], "method": {"slab": "The slab has 8 atomic layers, and was built at the bulk's r²SCAN+rVV10 lattice constants. Its lowest two layers are held, as is the underside's ending of H on three dangling bonds in four. The top's reconstruction and cover were chosen, and weren't tested against others. For this record DFT relaxed all but the 33 held atoms of the slab's 102 (Ga₄₅As₄₈H₉), in a periodic cell of 13.83 by 13.83 Å at 60° (1.66 nm²) that is 27.5 Å high.", "dft": "Plane-wave PAW DFT in our DFT code, with a cutoff of 540 eV (around which the plane waves fade out), a 2×2 mesh of k-points shifted from Γ by 0.5 and 0.5 of a step, Gaussian smearing of 0.02 eV and a dipole correction. Each gas is one molecule in a box, at the same cutoff. Structures were converged on r²SCAN+rVV10's own forces, to 0.03 eV/Å unless a doubt says otherwise, by our optimiser, in which a learned potential only chooses the next point. Each energy is then a single point with a search for lower electronic states, magnetic ones included. The values in HSE06-D3(BJ), rev-vdW-DF2, RPBE and ωB97M-V are such single points on r²SCAN+rVV10's structures, and not those methods' own minima or saddles. RPBE has no dispersion term, so can put a state that dispersion binds, as it does a large adsorbed molecule, far too high.", "search": "Paths were searched with the potential PET-MAD (PET-MAD-S 1.6, learned from r²SCAN without spin), with D3(BJ) added. From 2 choices of reacting atoms it relaxed 96 poses with the bonds half made, tried to climb from 13 of them to saddles, and drove the bonds from 10 other starts, and found 7 paths, repeats included. The choices were of these sorts: OH goes to the Ga atom and H to the As atom; OH goes to the As atom and H to the Ga atom. 2 of the lowest paths were then tried in DFT. The record gives one that runs downhill from the gas if there is one, and otherwise the lowest, preferring those without side reactions. Each saddle has a negative curvature in DFT, and was followed down on both sides. A lower path, or another reaction altogether, may exist. Any barrier between the gas and the path's start wasn't searched for in DFT.", "zero_point_terms": "They are harmonic, from the vibrations of 9 atoms at and around the reacting bonds, with all the others held. Each is for r²SCAN+rVV10's own states, and needn't suit a method whose value is between others.", "warnings": "The optimiser's points go through the program's interface for dynamics, which can warn of a trajectory's energy whenever the search jumps to an unrelated structure. A real change of electronic state at a given structure shows against its single point, and is then listed as a doubt."}, "known_errors": ["This sort of step missed our check against measurements. Against 3 measured activation energies of hydrides' and HCl's sticking on Si(001) and Ge(001), with zero-point terms added and the lowest of our mechanisms for each, r²SCAN+rVV10 was off by 0.33 eV on average (98% of their mean size), and too low in each. On the same structures the error was 0.26 eV (77%) in HSE06-D3(BJ), 0.21 eV (62%) in rev-vdW-DF2, 0.19 eV (57%) in RPBE. An apparent activation energy of sticking is only a rough measure of the saddle's energy from the gas.", "In 94 random steps of this kind, a second search with two to four times the tries found a path more than 0.1 eV lower, or one with no barrier, in 6, where barriers averaged 1.0 eV. Six slower ones hadn't ended, and neither search can find a mechanism that wasn't among its routes.", "On our structures, mostly of non-metals, VASP's single points repeated 133 of r²SCAN+rVV10's barriers to 0.008 eV on average (1% of their mean size), and 159 reaction energies to 0.012 eV (1%). A finer k-mesh moved such values by under 0.01 eV on average (under 1%), and by 0.17 eV at most.", "Energies are electronic ones, extrapolated to no smearing, with no zero-point, thermal or entropy terms and no spin–orbit coupling. They hold for this slab and coverage, and the slab's size wasn't varied for this case."], "reacting_bonds": {"site_and_mechanism": "OH goes to the Ga atom and H to the As atom", "bonds_to_form": ["O103–Ga4", "H104–As13"], "bonds_to_break": ["O103–H104"]}, "outcome": "One saddle was found on the path.", "values": [{"quantity": "barrier", "definition": "The energy of the saddle less that of the path's start.", "eV": {"r²SCAN+rVV10": 1.25, "HSE06-D3(BJ)": 1.36, "rev-vdW-DF2": 1.23, "RPBE": 1.29, "ωB97M-V": 1.45}, "agreement": "The slab's 4 methods with dispersion span 0.22 eV, or 18% of r²SCAN+rVV10's value.", "zero_point_term_to_add_eV": {"r²SCAN+rVV10": -0.16}}, {"quantity": "saddle's energy from the gas", "definition": "The energy of the saddle less that of the reactants apart. It's negative where the saddle lies below the gas's level.", "eV": {"r²SCAN+rVV10": 0.72, "HSE06-D3(BJ)": 0.89, "rev-vdW-DF2": 0.85, "RPBE": 1.2, "ωB97M-V": 0.94}, "agreement": "The slab's 4 methods with dispersion agree on the sign, and span 0.22 eV, or 31% of r²SCAN+rVV10's value. RPBE, without dispersion, has the same sign as r²SCAN+rVV10.", "zero_point_term_to_add_eV": {"r²SCAN+rVV10": -0.08}}, {"quantity": "reverse barrier", "definition": "The energy of the saddle less that of the path's end.", "eV": {"r²SCAN+rVV10": 0.97, "HSE06-D3(BJ)": 1.03, "rev-vdW-DF2": 0.84, "RPBE": 0.93, "ωB97M-V": 1.13}, "agreement": "The slab's 4 methods with dispersion span 0.29 eV, or 30% of r²SCAN+rVV10's value.", "zero_point_term_to_add_eV": {"r²SCAN+rVV10": -0.05}}, {"quantity": "adsorption energy", "definition": "The energy of the path's start less that of the reactants apart. It's negative where the gas binds, before it reacts. Only places near the reacting sites were searched.", "eV": {"r²SCAN+rVV10": -0.53, "HSE06-D3(BJ)": -0.47, "rev-vdW-DF2": -0.38, "RPBE": -0.09, "ωB97M-V": -0.51}, "agreement": "The slab's 4 methods with dispersion agree on the sign, and span 0.15 eV, or 28% of r²SCAN+rVV10's value. RPBE, without dispersion, has the same sign as r²SCAN+rVV10.", "zero_point_term_to_add_eV": {"r²SCAN+rVV10": 0.08}}, {"quantity": "reaction energy", "definition": "The energy of the path's end less that of the reactants apart. It's negative where the step releases energy. The product is the minimum in which this path ends, and may not be the lowest.", "eV": {"r²SCAN+rVV10": -0.24, "HSE06-D3(BJ)": -0.14, "rev-vdW-DF2": 0.0, "RPBE": 0.27, "ωB97M-V": -0.19}, "agreement": "The slab's 4 methods with dispersion span 0.24 eV, or 100% of r²SCAN+rVV10's value. RPBE, without dispersion, has the opposite sign to r²SCAN+rVV10.", "zero_point_term_to_add_eV": {"r²SCAN+rVV10": -0.03}}], "rate_constants": {"about": "log₁₀ of rates in s⁻¹ over one saddle at one site, by harmonic transition-state theory. Each takes its method's energies, and r²SCAN+rVV10's quantum vibrations of the atoms that the zero-point terms cover, with those under 50 cm⁻¹ raised to that. The spread is that of the methods with dispersion. It isn't the whole error, since tunnelling, other paths, anharmonic motion and the other atoms' entropy are left out. None is given where a barrier is too low for the theory, or from a molecule that the method binds by under 3kT. They haven't been checked against measurements, and aren't rates of growth or etching.", "tables": [{"of": "From the gas over the saddle. It's for a free site and an ideal gas at 1 Torr, and holds while adsorbed molecules mostly desorb again. None is given where they would mostly fill the site.", "rates": [{"celsius": 400, "log10_per_second": {"r²SCAN+rVV10": -2.3, "HSE06-D3(BJ)": -3.6, "rev-vdW-DF2": -3.3, "RPBE": -5.9, "ωB97M-V": -4.0}, "spread_in_decades": 1.7}, {"celsius": 550, "log10_per_second": {"r²SCAN+rVV10": -1.4, "HSE06-D3(BJ)": -2.4, "rev-vdW-DF2": -2.1, "RPBE": -4.3, "ωB97M-V": -2.7}, "spread_in_decades": 1.3}, {"celsius": 700, "log10_per_second": {"r²SCAN+rVV10": -0.7, "HSE06-D3(BJ)": -1.6, "rev-vdW-DF2": -1.3, "RPBE": -3.2, "ωB97M-V": -1.8}, "spread_in_decades": 1.1}]}, {"of": "From the path's start over the saddle. The molecule can desorb instead, so this doesn't rank gases by how readily they react.", "rates": [{"celsius": 400, "log10_per_second": {"r²SCAN+rVV10": 3.8, "HSE06-D3(BJ)": 3.0, "rev-vdW-DF2": 4.0, "RPBE": null, "ωB97M-V": 2.3}, "spread_in_decades": 1.7}, {"celsius": 550, "log10_per_second": {"r²SCAN+rVV10": 5.3, "HSE06-D3(BJ)": 4.7, "rev-vdW-DF2": 5.5, "RPBE": null, "ωB97M-V": 4.1}, "spread_in_decades": 1.4}, {"celsius": 700, "log10_per_second": {"r²SCAN+rVV10": 6.3, "HSE06-D3(BJ)": 5.8, "rev-vdW-DF2": 6.5, "RPBE": null, "ωB97M-V": 5.3}, "spread_in_decades": 1.2}]}, {"of": "Backwards from the path's end over the saddle.", "rates": [{"celsius": 400, "log10_per_second": {"r²SCAN+rVV10": 5.6, "HSE06-D3(BJ)": 5.1, "rev-vdW-DF2": 6.5, "RPBE": 5.8, "ωB97M-V": 4.3}, "spread_in_decades": 2.2}, {"celsius": 550, "log10_per_second": {"r²SCAN+rVV10": 6.8, "HSE06-D3(BJ)": 6.4, "rev-vdW-DF2": 7.6, "RPBE": 7.0, "ωB97M-V": 5.8}, "spread_in_decades": 1.8}, {"celsius": 700, "log10_per_second": {"r²SCAN+rVV10": 7.7, "HSE06-D3(BJ)": 7.4, "rev-vdW-DF2": 8.3, "RPBE": 7.9, "ωB97M-V": 6.9}, "spread_in_decades": 1.4}]}]}, "states": {"about": "All of these are r²SCAN+rVV10's, unless a key names another method. An atom's number is its place in the cell, and a bonded neighbour is any atom within about 1.3 times the sum of the covalent radii, which at a saddle can be a mere contact. Energies count from the surface before the step, with any arriving gas far away. An imaginary wavenumber is from DFT's curvature along a direction that the optimiser's model gave, so its size is a lower limit. Stiff vibrations are the harmonic ones above 1300 cm⁻¹, of the atoms around the reacting bonds alone. A slab's gap and edges are those of the whole thin slab at its k-points, surface states and underside included, so they aren't the material's own. Those points omit Γ, so they can overstate even the slab's gap, and serve only to compare states. Where a molecule has no bound empty level, its LUMO is a state of its box. The dipole is the whole cell's, and is positive where its positive end is on top.", "in_order": [{"state": "the surface before the step", "is": "a minimum", "bonded_neighbours_Å": {"Ga4": "As13 2.40, As17 2.40, As14 2.49", "As13": "Ga4 2.40, Ga3 2.40, Ga25 2.50"}, "bader_charges_e": {"Ga4": 0.63, "As13": -0.56}, "gap_eV": {"r²SCAN+rVV10": 1.33, "HSE06-D3(BJ)": 1.68}, "band_edges_from_the_vacuum_eV": {"r²SCAN+rVV10": {"highest_filled": -4.57, "lowest_empty": -3.23}, "HSE06-D3(BJ)": {"highest_filled": -4.68, "lowest_empty": -2.99}}, "dipole_e_Å": 0.04}, {"state": "the arriving gas", "is": "a molecule of H₂O", "lengths_Å": {"O103–H104": 0.96}, "stiff_vibrations_per_cm": [1642, 3812, 3915], "bonded_neighbours_Å": {"O103": "H104 0.96, H105 0.96", "H104": "O103 0.96"}, "bader_charges_e": {"O103": -1.14, "H104": 0.57}, "homo_lumo_gap_eV": {"r²SCAN+rVV10": 7.22, "HSE06-D3(BJ)": 7.97}}, {"state": "the path's start", "is": "a minimum", "energy_eV": -0.53, "lengths_Å": {"O103–Ga4": 2.24, "H104–As13": 3.04, "O103–H104": 0.97}, "stiff_vibrations_per_cm": [1610, 3713, 3817], "bonded_neighbours_Å": {"Ga4": "O103 2.24, As17 2.41, As13 2.41, As14 2.52", "As13": "Ga3 2.39, Ga4 2.41, Ga25 2.48", "O103": "H105 0.97, H104 0.97, Ga4 2.24", "H104": "O103 0.97"}, "bader_charges_e": {"Ga4": 0.78, "As13": -0.62, "O103": -1.18, "H104": 0.6, "sum over the atoms from the gas": 0.03}, "gap_eV": {"r²SCAN+rVV10": 1.35, "HSE06-D3(BJ)": 1.7}, "dipole_e_Å": 0.4}, {"state": "the saddle", "is": "a saddle", "energy_eV": 0.72, "lengths_Å": {"O103–Ga4": 1.93, "H104–As13": 1.63, "O103–H104": 1.56}, "angles_deg": {"H104–O103–Ga4": 82, "O103–H104–As13": 127}, "imaginary_wavenumber_per_cm": 909, "stiff_vibrations_per_cm": [1467, 3797], "bonded_neighbours_Å": {"Ga4": "O103 1.93, As17 2.42, As13 2.45, As14 2.52", "As13": "H104 1.63, Ga3 2.39, Ga4 2.45, Ga25 2.47", "O103": "H105 0.96, Ga4 1.93", "H104": "As13 1.63"}, "bader_charges_e": {"Ga4": 0.97, "As13": -0.57, "O103": -1.18, "H104": 0.16, "sum over the atoms from the gas": -0.45}, "gap_eV": {"r²SCAN+rVV10": 1.32, "HSE06-D3(BJ)": 1.68}, "dipole_e_Å": -0.02}, {"state": "the path's end", "is": "a minimum", "energy_eV": -0.24, "lengths_Å": {"O103–Ga4": 1.82, "H104–As13": 1.51, "O103–H104": 3.71}, "stiff_vibrations_per_cm": [2158, 3839], "bonded_neighbours_Å": {"Ga4": "O103 1.82, As17 2.43, As13 2.47, As14 2.51", "As13": "H104 1.51, Ga3 2.40, Ga25 2.46, Ga4 2.47", "O103": "H105 0.96, Ga4 1.82", "H104": "As13 1.51"}, "bader_charges_e": {"Ga4": 1.1, "As13": -0.32, "O103": -1.22, "H104": -0.16, "sum over the atoms from the gas": -0.82}, "gap_eV": {"r²SCAN+rVV10": 1.34, "HSE06-D3(BJ)": 1.71}, "dipole_e_Å": -0.15}]}, "structures": {"about": "Positions in Å of the reacting groups and the atoms that hold them, with the vacuum along +z. The slab is periodic in its plane, so two bonded atoms may be printed a cell apart. The minima and saddles are r²SCAN+rVV10's.", "the path's start": "Ga3 12.60 2.15 17.43; Ga4 9.40 3.99 17.61; As13 10.24 1.74 17.38; As14 6.91 4.00 17.29; As17 10.23 6.25 17.41; Ga25 10.37 1.97 14.92; O103 9.25 3.81 19.83; H104 9.15 2.87 19.99; H105 8.43 4.22 20.14", "the saddle": "Ga3 12.75 2.17 17.48; Ga4 9.40 4.07 17.82; As13 10.39 1.92 17.21; As14 6.94 4.03 17.28; As17 10.25 6.31 17.47; Ga25 10.32 1.93 14.74; O103 9.39 3.22 19.55; H104 9.70 1.95 18.68; H105 8.56 3.25 20.04", "the path's end": "Ga3 12.80 2.11 17.49; Ga4 9.27 4.14 18.10; As13 10.41 2.13 17.24; As14 6.90 4.00 17.30; As17 10.23 6.27 17.42; Ga25 10.36 1.98 14.79; O103 9.28 3.82 19.89; H104 9.94 0.82 17.81; H105 9.05 4.59 20.41"}, "run_times": ["relaxations with the learned potential PET-MAD and D3(BJ) (102 atoms): 23 s on 8 vCPUs (AMD EPYC).", "search for the step's paths with the learned potential PET-MAD and D3(BJ) (105 atoms): 1,849 s on 16 vCPUs (Intel Xeon).", "r²SCAN+rVV10 relaxation in our DFT code, with the learned potential PET-MAD choosing the steps, 3 runs (102 to 105 atoms): 148 to 269 s each on 16 vCPUs (AMD EPYC, Intel Xeon).", "r²SCAN+rVV10 single point in our DFT code, with a search for lower electronic states, 6 runs (102 to 105 atoms): 414 to 1,134 s each on 16 vCPUs (Intel Xeon, Intel Xeon 6975P-C).", "r²SCAN+rVV10 relaxation of a molecule in our DFT code, with the learned potential PET-MAD choosing the steps (3 atoms): 17 s on 8 vCPUs (AMD EPYC).", "r²SCAN+rVV10 single point of a molecule in our DFT code, with a search for lower electronic states (3 atoms): 13 s on 8 vCPUs (AMD EPYC).", "r²SCAN+rVV10 search for saddles and their ends in our DFT code, with the learned potential PET-MAD choosing the steps (105 atoms): 4,571 s on 16 vCPUs (Intel Xeon).", "rev-vdW-DF2 single point of a molecule in our DFT code, with a search for lower electronic states (3 atoms): 9 s on 8 vCPUs (AMD EPYC).", "RPBE single point of a molecule in our DFT code, with a search for lower electronic states (3 atoms): 5 s on 8 vCPUs (AMD EPYC).", "HSE06-D3(BJ) single point of a molecule in our DFT code, with a search for lower electronic states (3 atoms): 10 s on 8 vCPUs (AMD EPYC).", "ωB97M-V single point of a molecule in our DFT code, with a search for lower electronic states (3 atoms): 30 s on 8 vCPUs (AMD EPYC).", "rev-vdW-DF2 single point in our DFT code, with a search for lower electronic states (102 atoms): 190 s on 16 vCPUs (AMD EPYC).", "RPBE single point in our DFT code, with a search for lower electronic states (102 atoms): 147 s on 16 vCPUs (AMD EPYC).", "HSE06-D3(BJ) single point in our DFT code, with a search for lower electronic states (102 atoms): 1,357 s on 32 vCPUs (Intel Xeon).", "ωB97M-V single point in our DFT code, with a search for lower electronic states (102 atoms): 3,431 s on 32 vCPUs (AMD EPYC).", "rev-vdW-DF2 single points on 3 structures in our DFT code, with a search for lower electronic states (105 atoms): 734 s on 16 vCPUs (Intel Xeon).", "RPBE single points on 3 structures in our DFT code, with a search for lower electronic states (105 atoms): 619 s on 16 vCPUs (Intel Xeon).", "HSE06-D3(BJ) single points on 3 structures in our DFT code, with a search for lower electronic states (105 atoms): 6,724 s on 32 vCPUs (Intel Xeon).", "ωB97M-V single points on 3 structures in our DFT code, with a search for lower electronic states (105 atoms): 12,989 s on 32 vCPUs (AMD EPYC).", "r²SCAN+rVV10 force constants by finite differences in our DFT code, 4 runs (102 to 105 atoms): 2,247 to 2,343 s each on 16 vCPUs (AMD EPYC, Intel Xeon).", "r²SCAN+rVV10 force constants by finite differences in our DFT code (3 atoms): 33 s on 8 vCPUs (AMD EPYC)."]}